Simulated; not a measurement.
{"formula": "CsGeSb", "space_group": "P3m1", "property": "effective masses", "method": {"name": "r²SCAN+rVV10 without spin–orbit coupling or phonons, as the bare bands' conductivity masses, averaged over each edge's carriers at 300 K", "program": "The DFT code and BoltzTraP2 26.3.1"}, "notes": ["A carrier's mass is the harmonic mean over directions.", "The distance to the next band is the least at one k-point, among the states within 0.1 eV of the edge.", "Spin–orbit coupling on its heavy atoms can change the masses markedly.", "Coordinates of k are in the reciprocal axes of the conventional cell.", "The remaining notes are on the crystal's structure and ground state.", "The ground state's two gaps alone don't show whether spin–orbit coupling has inverted the bands.", "With spin–orbit coupling a gap in r²SCAN+rVV10 is usually too narrow, unless the bands are inverted, so it needn't be nearer the real one than the gap without."], "caution": "Some of these results are doubtful; see the notes after them.", "structure": {"cell": {"a": 4.25, "c": 6.779}, "sites": [["Cs", "1a", 0, 0, 0], ["Ge", "1b", "1/3", "2/3", 0.3833], ["Sb", "1c", "2/3", "1/3", 0.5683]], "relaxed_in": "r²SCAN+rVV10", "starting_structure": "a calculated one from the Alexandria database"}, "values": {"electron_mass_mₑ": 0.34, "electron_masses_by_direction_mₑ": {"in the ab plane": 0.31, "along c": 0.44}, "electron_density_of_states_mass_mₑ": 0.75, "effective_density_of_conduction_states_at_300_K_per_cm3": 1.6e+19, "conduction_bottom_at": "near k = (0.02, 0.02, 0.5)", "distance_to_the_next_conduction_band_eV": 1.33, "hole_mass_mₑ": 0.19, "hole_masses_by_direction_mₑ": {"in the ab plane": 0.22, "along c": 0.16}, "hole_density_of_states_mass_mₑ": 0.67, "effective_density_of_valence_states_at_300_K_per_cm3": 1.4e+19, "valence_top_at": "near k = (0.04, 0.04, 0.5)", "distance_to_the_next_valence_band_eV": 1.12}, "ground_state": {"method": "r²SCAN+rVV10", "program": "dft", "energy_above_hull_meV_per_atom": 75, "magnetic_order": "none"}, "notes_on_the_results": {"notes": ["The valence band comes within 0.02 eV of its top at a point near k = (0.05, 0.01, 0.49) too.", "Spin–orbit coupling may invert these bands, which would make these masses false.", "The remaining notes are on the crystal's structure and ground state.", "In r²SCAN+rVV10, a gap as narrow as this crystal's is often half the real one, or less."], "on_the_method": {"known_error": "Spin–orbit coupling takes much of this crystal's gap, so these masses can be far off, which our tests don't cover."}}, "run_times": {"this_property": ["r²SCAN+rVV10 single point with band energies, 7 runs (3 atoms, 243 k-points): from 8 s (bands at 1 k-point) to 23 s (bands at 320 k-points) on 4 vCPUs (Intel Xeon), summing to 1.9 min.", "BoltzTraP2, band interpolation and Boltzmann transport (3 atoms, 2 bands, 614 irreducible k-points): 42 s on 4 vCPUs (AMD EPYC).", "Together these used 10 vCPU-minutes."]}}